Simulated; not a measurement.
{"formula": "CoAs3", "space_group": "Im-3", "property": "the gap in a hybrid made for molecules, with unscreened exchange at long range", "method": {"name": "a long-range corrected hybrid, starting from the crystal as relaxed in r²SCAN", "program": "dft", "settings": {"hybrid": "CAM-B3LYP"}, "run_in": "CAM-B3LYP", "as_run": ["The DFT code calculated the crystal as relaxed in r²SCAN, with no atom moved, in CAM-B3LYP, which has 19% exact exchange at short range and 65% at long range, with parameters fitted to molecules."], "in_general": "CAM-B3LYP (Yanai et al., 2004) and LC-ωPBE (Vydrov and Scuseria, 2006) lack a crystal's screening. Spin–orbit coupling and zero-point motion are left out. Allowing for those, in our tests CAM-B3LYP's gaps were 1 to 3 eV too wide in semiconductors and main-group oxides, and LC-ωPBE's 4 to 5, reaching 5 and 7 with partly filled d shells. CAM-B3LYP was within about 1 eV in alkali halides and alkaline-earth fluorides. The DFT code gives the levels and the moments. Our own scripts find the band edges, taking levels between the k-mesh's points from a like hybrid of shorter range.", "caveats": ["If this gap lies between the filled and the empty d levels of Co, a hybrid may overstate it, since in pyrite HSE06 sets such levels over 1 eV farther apart than GW does (Zhang and Jiang, 2021, Front. Chem. 9, 747972)."]}, "notes": ["The DFT code calculated the crystal as relaxed in r²SCAN, with no atom moved, in CAM-B3LYP, which has 19% exact exchange at short range and 65% at long range, with parameters fitted to molecules."], "structure": {"cell": {"a": 8.201}, "sites": [["Co", "8c", 0.25, 0.25, 0.25], ["As", "24g", 0, 0.1507, 0.3418]], "relaxed_in": "r²SCAN", "starting_structure": "a measured one from the Crystallography Open Database"}, "values": {"band_gap_by_CAM-B3LYP_in_eV": 2.67}, "notes_on_the_results": {"notes": ["Band gap (CAM-B3LYP): 2.67 eV, indirect, from Γ to P. The least direct gap is 2.85 eV, at Γ. If this gap lies between the filled and the empty d levels of Co, a hybrid may overstate it, since in pyrite HSE06 sets such levels over 1 eV farther apart than GW does (Zhang and Jiang, 2021, Front. Chem. 9, 747972). r²SCAN's own gap is 0.18 eV, and direct."]}, "run_times": {"this_calculation": ["CAM-B3LYP single point (16 atoms, 4×4×4 k-mesh): 1.8 min on 16 vCPUs (AMD EPYC).", "The DFT code, double-range-separated hybrid single point with band energies, 2 runs (16 atoms, 4×4×4 k-mesh): 58 s (bands at 2 k-points) and 92 s (bands at 1 k-point) on 16 vCPUs (AMD EPYC).", "Together these used 68 vCPU-minutes."]}}